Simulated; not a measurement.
{"formula": "Cs6ZnCoO5", "space_group": "Cm", "property": "relaxed structure and formation energy", "method": {"name": "r²SCAN+U+rVV10 (U = 2.3 eV on Co)", "program": "dft", "known_error": "On oxides and halides with a U in our tests, it missed measured formation enthalpies by 0.03 eV per atom and volumes by 2% on average. Its competing phases and elements may have used any of our builds. Put on one zero, their energies agreed within 0.13 meV per atom in nine of ten, but about one magnetic run in fifty ended in another state."}, "notes": ["A learned potential took the relaxation's first steps, and DFT finished it. No distortion of lower symmetry was looked for, except any that an order of spins or orbitals brings, so the crystal may be unstable against one.", "The hull is built from a list of measured and predicted phases of these elements, in the same method. Most of those were relaxed by a learned potential and then loosely by DFT, which in a few left the potential's cell as it was.", "The energies of the metals with a U, and of O₂, F₂ and Cl₂, each have a shift that is fitted to measured formation enthalpies.", "A label such as Cs1 counts that element's sites, in the structure's order.", "The formation energy is relative to bcc Cs, hcp Zn, Co's fitted energy and O₂'s fitted energy.", "Our list of phases has no other structure of this formula, so none was compared.", "In our tests on oxides, the gap in r²SCAN with a U missed measured ones by 0.5 eV on average, and was about as often too wide as too narrow.", "r²SCAN+U+rVV10 can choose the wrong magnetic order, or give one to a crystal that really has none."], "caution": "Some of these results are doubtful; see the notes after them.", "values": {"formation_energy_eV_per_atom": -1.39, "energy_above_hull_meV_per_atom": 8, "band_gap_eV": 1.93, "gap_is_direct": false, "least_direct_gap_eV": 2.11, "density_g_per_cm3": 5.15, "volume_Å3_per_atom": 24.85, "magnetic_order": "ferromagnetic", "kind_of_order_is_decided_in_this_method": false, "net_moment_μB_per_formula_unit": 3.0, "dimensions_of_bonding": 3, "is_polar": true, "nearest_neighbours_Å": {"Co–O": 1.82, "Zn–O": 1.88, "Cs–O": 2.82}, "neighbours": {"Cs1": "4 O (2 at 3.01 and 2 at 3.35 Å) and 1 Co at 3.25 Å [CsO₄, all to one side, with angles of 58, 64, 82 and 113°]", "Cs2": "5 O (2 at 3.02, 1 at 3.06 and 2 at 3.45 Å) and 1 Zn at 3.40 Å", "Cs3": "5 O at 2.96 to 3.09 Å", "Cs4": "4 O at 2.82 to 3.04 Å [CsO₄, with angles of 95 to 143°]", "Zn": "3 O (2 at 1.88 and 1 at 1.91 Å) [ZnO₃ trigonal plane]", "Co": "3 O (2 at 1.82 and 1 at 1.94 Å) [CoO₃ trigonal plane]", "O1": "1 Zn at 1.91 Å, 1 Co at 1.94 Å (Zn–O–Co 155°) and 3 Cs (2 at 2.96 and 1 at 3.06 Å)", "O2": "1 Co at 1.82 Å and 6 Cs at 2.88 to 3.45 Å", "O3": "1 Zn at 1.88 Å and 6 Cs at 2.82 to 3.35 Å"}, "shortest_distances_of_other_pairs_Å": {"Cs–Cs": 3.58, "Zn–Co": 3.76}, "lowest_mixture_of_other_formulas": [{"formula": "Cs4CoO3", "space_group": "P-1", "share_of_atoms": 0.615, "formation_energy_eV_per_atom": -1.325, "structure_is_by_analogy": true}, {"formula": "Cs2ZnO2", "space_group": "P2_1/c", "share_of_atoms": 0.385, "formation_energy_eV_per_atom": -1.515, "structure_is_from": "the Materials Project"}], "energy_above_that_mixture_meV_per_atom": 8}, "structure": {"cell": {"a": 7.383, "b": 12.22, "c": 7.201, "beta": 95.94}, "sites": [["Cs", "2a", 0, 0, 0], ["Cs", "2a", 0.2881, 0, 0.6196], ["Cs", "4b", 0.1429, 0.2609, 0.3209], ["Cs", "4b", 0.1392, 0.2897, 0.8155], ["Zn", "2a", 0.8292, 0, 0.5087], ["Co", "2a", 0.4331, 0, 0.1362], ["O", "2a", 0.5965, 0, 0.366], ["O", "4b", 0.3472, 0.1315, 0.0449], ["O", "4b", 0.4407, 0.3677, 0.5911]], "relaxed_in": "r²SCAN+U+rVV10 (U = 2.3 eV on Co)", "before_relaxation": {"source": "a calculated one from the Open Quantum Materials Database", "space_group": "Cm", "cell": {"a": 7.42, "b": 12.291, "c": 7.267, "beta": 95.95}, "sites": [["Cs", "2a", 0, 0, 0], ["Cs", "2a", 0.2908, 0, 0.6205], ["Cs", "4b", 0.1413, 0.2613, 0.3186], ["Cs", "4b", 0.1411, 0.2899, 0.8137], ["Zn", "2a", 0.8309, 0, 0.5053], ["Co", "2a", 0.4314, 0, 0.1336], ["O", "2a", 0.5947, 0, 0.3622], ["O", "4b", 0.3483, 0.1315, 0.0432], ["O", "4b", 0.4422, 0.3664, 0.5896]]}}, "notes_on_the_results": {"notes": ["Another state ties with parallel spins, which are shown by convention.", "Through its 3 O, Zn shares a corner with 1 Co. Through its 3 O, Co shares a corner with 1 Zn. That count leaves out Cs.", "The magnetic order is undecided, since the lowest states are too close to rank with confidence. The spins lie 7.1 Å or more apart and hardly couple, so they would be paramagnetic at all but the lowest temperatures.", "The gap depends on the order: in r²SCAN+U+rVV10 and on the same k-points, another state, with opposed spins and no net moment, has a gap that is 0.08 eV wider.", "Occupations of the d shells' natural orbitals, out of 1 for each spin, with U = 2.3 eV on Co: Co, majority 1.00 × 2, 0.99 × 2, 0.95 and minority 0.99, 0.87, 0.24, 0.18, 0.10.", "The electrons with a U may settle in several states, and this is the lowest that a search found in this cell.", "The band gap runs from the top of the valence bands at the zone-boundary point k = (0, 1, 0.5) in the minority spin to the bottom of the conduction bands at Γ in the other. The least direct gap within one spin lies at Γ. Here k is in the reciprocal axes of the conventional cell."]}, "run_times": {"relaxation_and_ground_state": ["The learned potential PET-OMat, first guess at the structure, which DFT may not use (13 atoms): 8 s on 4 vCPUs (Intel Xeon).", "r²SCAN+U+rVV10 single point, 12 runs (13 atoms): from 12 s (3×3×3 k-mesh, light settings) to 45 s (30 k-points, spin-polarised) on 4 vCPUs (Intel Xeon), summing to 6.0 min.", "r²SCAN+U+rVV10 single point, 8 runs (spin-polarised): from 10 s (26 atoms, 12 k-points, light settings) to 1.9 min (26 atoms, 64 k-points) on 16 vCPUs (Intel Xeon), summing to 4.2 min.", "r²SCAN+U+rVV10 search for the lowest filling of the orbitals, 2 runs (13 atoms, 8 k-points, spin-polarised, light settings): 31 to 91 s each on 4 vCPUs (Intel Xeon).", "r²SCAN+U+rVV10 relaxation (13 atoms, 30 k-points, spin-polarised, 5 steps): 22 s on 16 vCPUs (Intel Xeon).", "r²SCAN+U+rVV10 single point with band energies, 2 runs (13 atoms, 128 k-points, spin-polarised): 34 s (bands at 20 k-points) and 59 s (bands at 76 k-points) on 16 vCPUs (Intel Xeon).", "Together these used 2.2 vCPU-hours."]}}